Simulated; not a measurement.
{"formula": "V2CrPt8", "space_group": "C2/m", "property": "altermagnetism and spin splitting", "method": {"name": "r²SCAN", "program": "dft", "known_error": "Its classing of a given order agreed with a second analysis for all 137 antiferromagnets in our tests, so it is as sure as the calculated order and structure."}, "notes": ["In the calculated order, spins are opposed in all of the V–V pairs at 2.96 Å and in none of the Cr–V pairs at 3.88 Å. The real crystal's pattern can be another.", "The values leave out spin–orbit coupling.", "The remaining notes are on the crystal's structure and ground state.", "r²SCAN puts the magnetic metals Cr, Fe and Co too low in energy beside many of their compounds, so one that has been made can seem unstable, most of all where that element is among its competing phases.", "r²SCAN can give a metal moments that are too large, or that the real one lacks, and can choose the wrong order."], "values": {"is_altermagnet": false, "largest_spin_moment_within_a_sphere_μB": 3.16}, "structure": {"cell": {"a": 14.002, "b": 3.882, "c": 6.235, "beta": 106.38}, "sites": [["V", "4i", 0.2776, 0, 0.3482], ["Cr", "2a", 0, 0, 0], ["Pt", "4i", 0.1008, 0, 0.4556], ["Pt", "4i", 0.1811, 0, 0.9146], ["Pt", "4i", 0.3563, 0, 0.8003], ["Pt", "4i", 0.4545, 0, 0.2704]], "relaxed_in": "r²SCAN", "starting_structure": "a calculated one from the Alexandria database"}, "ground_state": {"method": "r²SCAN", "program": "dft", "energy_above_hull_meV_per_atom": 42, "magnetic_order": "antiferromagnetic"}, "notes_on_the_results": {"notes": ["It isn't an altermagnet, since a translation takes one spin's atoms to the other's, which makes the two spins' bands the same at every k-point. None of the orders that were searched is one."]}}